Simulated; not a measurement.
{"formula": "SrPt3Zn2", "space_group": "P6/mmm", "property": "orbital make-up of the electronic states", "method": {"name": "r²SCAN, with Löwdin's projections of the states", "program": "our DFT code", "known_error": "In our tests on 61 crystals, our DFT code and VASP agreed within 0.05 eV on a centre and 1 point on a share nine times in ten, but another choice of orbitals often changes a share by 10 to 60% of itself, and typically moves a centre by 0.1 eV, or by 0.3 for an early metal's d and 0.7 for a metal's p."}, "notes": ["Our DFT code projects the states on free atoms' orbitals, made orthogonal by Löwdin's method, and our own script averages over energy, so counts and shares are approximate.", "A shell's centre is the mean energy of the middle 80% of its filled states, over all its element's atoms, and its marks are the means around their 10% and 90% points. Its count includes its share of the bonds, so a formally empty shell has one too.", "In our tests against measurement (in arXiv:1505.05245 and arXiv:2007.11150), r²SCAN put the d states of Zn and Cd 1.6 to 3.2 eV too high.", "Energies are from the Fermi level, and states are counted down to −12 eV, or −17 for Zn 3d. A shell may have gaps between its marks, so its centre is a mean and needn't be a level. Weight in a distant band can pull a mark far out, and the centre too.", "Densities of states are of both spins, and are converged to about 5%, except beside narrow peaks and in dips. Those at the Fermi level are averaged over about 0.1 eV, so beside a steep edge they take in its tail.", "The empty d shell of Sr is projected on for the shares, and not for the counts.", "The d shell of Sr is wide enough to take in part of the neighbours' states, so its weight at the Fermi level can be too high.", "These states are calculated without spin–orbit coupling, which would split Pt 5d."], "caution": "Some of these results are doubtful; see the notes after them.", "structure": {"cell": {"a": 5.62, "c": 3.977}, "sites": [["Sr", "1a", 0, 0, 0], ["Pt", "3g", 0.5, 0, 0.5], ["Zn", "2c", "1/3", "2/3", 0]], "relaxed_in": "r²SCAN", "starting_structure": "a calculated one from the Alexandria database"}, "values": {"filled_shells": {"Pt 5d": {"electrons_per_atom": 9.3, "centre_eV": -3.15, "lower_mark_eV": -5.4, "upper_mark_eV": -1.5}, "Zn 3d": {"electrons_per_atom": 10.0, "centre_eV": -7.38, "lower_mark_eV": -7.7, "upper_mark_eV": -6.4}}, "states_at_the_fermi_level_per_eV_per_atom": 0.33, "mean_states_per_eV_per_atom_in_ranges_from_the_fermi_level": {"−1.5 to 0 eV": 0.37, "−0.3 to 0 eV": 0.36, "0 to 0.3 eV": 0.32, "0 to 1.5 eV": 0.31}, "shares_at_the_fermi_level_percent": {"Pt 5d": 35, "Sr 4d": 16, "Zn 3d": 1, "the rest": 48}, "states_at_the_fermi_level_per_eV_per_atom_of_its_element": {"Sr 4d": 0.32, "Pt 5d": 0.24, "Zn 3d": 0.01}}, "ground_state": {"method": "r²SCAN", "program": "our DFT code", "energy_above_hull_meV_per_atom": 0, "magnetic_order": "none"}, "notes_on_the_results": {"notes": ["Within 1.5 eV of the Fermi level the density of states, per eV and atom and averaged over about 0.1 eV, is highest (1.07) at the lower end of that range. Within 1.5 eV of the Fermi level it is lowest (0.24) at −0.95 eV.", "The rest of the states lies in shells that aren't named, such as most elements' outer s, or in no orbital, as between the atoms. At the Fermi level it is so large that the named shells are a poor description. Most metals' empty p shells aren't projected on, so their neighbours' counts and shares take in part of that weight."]}, "run_times": {"this_property": ["Our DFT code, r²SCAN single point with density of states, 2 runs (6 atoms, 441 k-points, 3,332-point k-mesh for the density of states): 22 to 29 s each on 4 vCPUs (AMD EPYC).", "Of these, the runs added for the analysis of the shells (methods run: r²SCAN) used 1.9 vCPU-minutes.", "Of these, the runs added for the analysis of the Fermi level (methods run: r²SCAN) used 88 vCPU-seconds.", "A calculation may also rest on runs that weren't added for it."]}}